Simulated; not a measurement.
{"formula": "Pb3EuCl8", "space_group": "R-3m", "property": "relaxed structure and formation energy", "method": {"name": "r²SCAN+rVV10", "program": "dft", "known_error": "On layered crystals in our tests, it missed measured formation enthalpies by 0.08 eV per atom and volumes by 1.9% on average. Its competing phases and elements may have used any of our builds. Put on one zero, their energies agreed within 0.13 meV per atom in nine of ten, but about one magnetic run in fifty ended in another state."}, "notes": ["The values with spin–orbit coupling rest on a further run, with no atom moved and the spins started along c. All the others leave it out. In our tests on four compounds of Pb, formation energies lay 0.12 eV per atom below measured enthalpies on average without the coupling, and 0.03 below with it.", "The hull is built from a list of measured and predicted phases of these elements, in the same method. Most of those were relaxed by a learned potential and then loosely by DFT, which in a few left the potential's cell as it was.", "Without spin–orbit coupling, which lowers free atoms of Tl, Pb, Bi and Po, the cohesive energy is too high.", "A label such as Pb1 counts that element's sites, in the structure's order.", "Our list of phases has no other structure of this formula, so none was compared.", "r²SCAN can make the volume of a compound of divalent Eu 5% too small."], "caution": "Some of these results are doubtful; see the notes after them.", "values": {"formation_energy_eV_per_atom": -1.711, "energy_above_hull_meV_per_atom": 103, "cohesive_energy_eV_per_atom": 3.56, "band_gap_eV": 0.0, "states_at_fermi_level_per_eV_per_atom": null, "unenhanced_sommerfeld_coefficient_mJ_per_K2_per_mol_of_atoms": null, "density_g_per_cm3": 4.88, "volume_Å3_per_atom": 29.98, "magnetic_order": "ferromagnetic", "kind_of_order_is_decided_in_this_method": false, "net_moment_μB_per_formula_unit": 6.95, "formation_energy_with_spin_orbit_eV_per_atom": -1.635, "band_gap_with_spin_orbit_eV": 0.0, "states_at_fermi_level_with_spin_orbit_per_eV_per_atom": null, "dimensions_of_bonding": 2, "is_polar": false, "nearest_neighbours_Å": {"Eu–Cl": 2.86, "Pb–Cl": 2.91}, "neighbours": {"Pb1 and Pb2": "6 Cl at 2.91 to 2.92 Å [PbCl₆ octahedron, angles 82 to 98°]", "Eu": "6 Cl at 2.86 Å [EuCl₆ octahedron, angles 80 to 100°; 2 more Cl at 3.78 Å]", "Cl1": "3 Eu at 2.86 Å", "Cl2, Cl3 and Cl4": "3 Pb at 2.91 to 2.92 Å"}, "lowest_mixture_of_other_formulas": [{"formula": "PbCl2", "space_group": "Pnma", "share_of_atoms": 0.729, "formation_energy_eV_per_atom": -1.464, "structure_is_from": "the Materials Project"}, {"formula": "Eu6Cl13", "space_group": "C2/c", "share_of_atoms": 0.264, "formation_energy_eV_per_atom": -2.831, "structure_is_by_analogy": true}, {"formula": "Pb", "share_of_atoms": 0.007}], "energy_above_that_mixture_meV_per_atom": 103}, "structure": {"cell": {"a": 4.402, "c": 64.32}, "sites": [["Pb", "3a", 0, 0, 0], ["Pb", "6c", 0, 0, 0.0854], ["Eu", "3b", 0, 0, 0.5], ["Cl", "6c", 0, 0, 0.1872], ["Cl", "6c", 0, 0, 0.27], ["Cl", "6c", 0, 0, 0.3557], ["Cl", "6c", 0, 0, 0.4413]], "relaxed_in": "r²SCAN+rVV10", "before_relaxation": {"source": "a calculated one, made by putting other elements into a structure from the Materials Project or the Crystallography Open Database and relaxing it with the learned potential PET-OMat", "space_group": "R-3m", "cell": {"a": 4.388, "c": 79.77}, "sites": [["Pb", "3a", 0, 0, 0], ["Pb", "6c", 0, 0, 0.0838], ["Eu", "3b", 0, 0, 0.5], ["Cl", "6c", 0, 0, 0.184], ["Cl", "6c", 0, 0, 0.2681], ["Cl", "6c", 0, 0, 0.3521], ["Cl", "6c", 0, 0, 0.4364]]}}, "notes_on_the_results": {"notes": ["DFT reaches this structure both by itself and after a learned potential has taken the relaxation's first steps. No distortion of lower symmetry was looked for, except any that an order of spins or orbitals brings, so the crystal may be unstable against one.", "The crystal's relaxation moved far from the starting structure.", "Through its 6 Cl, each Pb shares edges with 6 Pb. Through its 6 Cl, Eu shares edges with 6 Eu.", "The strongest bonds, judged by their lengths, form layers, and the shortest contact between those is Cl–Cl at 3.54 Å.", "The formation energy is relative to fcc Pb, distorted bcc Eu (antiferromagnetic in r²SCAN+rVV10) and Cl₂ molecules.", "The magnetic order is undecided, since the lowest states are too close to rank with confidence.", "It has no gap, as the valence and conduction bands overlap, by at least 0.12 eV. r²SCAN puts europium's filled 4f states too high, which often closes a gap, and then makes its magnetic order unreliable. In that functional the crystal's electrons nearly fill whole bands, so the real one may well be a semiconductor.", "With spin–orbit coupling it has no gap, as the valence and conduction bands, of both spins together, overlap by at least 0.15 eV. Without it there is none, as they overlap by at least 0.05 eV. The two overlaps come from different k-points, so a change in them needn't all be the coupling's.", "r²SCAN+rVV10 can choose the wrong magnetic order in a metal.", "No value is given for the states at the Fermi level or the Sommerfeld coefficient, since the states vary too steeply with energy there for an average to describe them."]}, "run_times": {"relaxation_and_ground_state": ["r²SCAN+rVV10 single point, 4 runs (12 atoms, spin-polarised): from 16 s (64 k-points, light settings) to 33 s (49 k-points) on 4 vCPUs (Intel Xeon), summing to 96 s.", "r²SCAN+rVV10 single point, 12 runs (spin-polarised, light settings): from 11 s (12 atoms, 64 k-points) to 49 s (24 atoms, 32 k-points) on 16 vCPUs, summing to 4.2 min.", "r²SCAN+rVV10 relaxation, 6 runs (spin-polarised): from 10 s (12 atoms, 242 k-points, 2 steps) to 33 s (24 atoms, 121 k-points, 2 steps) on 16 vCPUs, summing to 2.3 min.", "r²SCAN+rVV10 single point with band energies, 3 runs (12 atoms, 242 k-points, spin-polarised): from 14 s (bands at 83 k-points) to 28 s (bands at 11 k-points) on 16 vCPUs, summing to 58 s.", "r²SCAN+rVV10 single point with density of states (12 atoms, 64 k-points, 512-point k-mesh for the density of states, spin-polarised): 29 s on 16 vCPUs (Intel Xeon).", "r²SCAN+rVV10+SOC single point with density of states (12 atoms, 64 k-points, 512-point k-mesh for the density of states): 40 s on 16 vCPUs (AMD EPYC).", "r²SCAN+rVV10+SOC single point with band energies (12 atoms, 64 k-points, bands at 13 k-points): 23 s on 16 vCPUs (Intel Xeon).", "Together these used 2.5 vCPU-hours."]}}